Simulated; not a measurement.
{"formula": "NaF", "space_group": "Fm-3m", "property": "relaxed structure and ground state", "method": {"name": "optB86b-vdW", "program": "VASP 6.6.1", "in_general": "The crystal is relaxed with density functional theory in VASP, a plane-wave PAW code, using optB86b-vdW, a nonlocal van der Waals functional, with spin. DFT starts from a learned potential's guess (PET-MAD or PET-OMat) where that lies near the starting structure, and from the starting structure too where the guess goes far. A few collinear magnetic orders are tried wherever a moment survives, and the relaxation keeps the starting symmetry unless such an order lowers it. All this is at 0 K, for perfectly ordered crystals, without zero-point energy, spin–orbit coupling or a Hubbard U. VASP gives the energies, forces and stresses, and our own optimiser moves the atoms and the cell, with the stress corrected for the finite cutoff."}, "values": {"volume_Å3_per_atom": 12.57, "density_g_per_cm3": 2.77, "formation_energy_eV_per_atom": -2.852, "band_gap_eV": 6.33, "least_direct_gap_eV": 6.33, "magnetic_order": "none"}, "structure": {"cell": {"a": 4.65}, "sites": [["Na", "4a", 0, 0, 0], ["F", "4b", 0.5, 0.5, 0.5]], "relaxed_in": "optB86b-vdW", "starting_structure": "a measured one from the Crystallography Open Database", "before_relaxation": {"space_group": "Fm-3m", "cell": {"a": 4.634}, "sites": [["Na", "4a", 0, 0, 0], ["F", "4b", 0.5, 0.5, 0.5]]}}, "measured": ["Measured at 303 K: a = 4.634 Å (Deshpande, Acta Crystallographica, 1961; COD 9007457). The relaxed volume is 1.0% larger."], "notes_on_the_results": {"notes": ["Relaxed NaF: space group Fm-3m, 2 atoms in the primitive cell, 12.57 Å³ per atom, 2.77 g/cm³", "Neighbours: Na has 6 F at 2.33 Å [NaF₆ octahedron]. F has 6 Na at 2.33 Å. The shortest Na–Na distance is 3.29 Å.", "Formation energy: −2.852 eV per atom, from bcc Na (space group Im-3m) and F₂ molecules.", "Magnetism: no moments survive from a start with parallel spins.", "Band gap (optB86b-vdW): 6.33 eV, direct, at Γ."]}, "run_times": {"this_calculation": ["VASP, optB86b-vdW single point, 2 runs (2 atoms): 8 s (9×9×9 k-mesh) and 9 s (6×6×6 k-mesh, spin-polarised, light settings) on 16 vCPUs (Intel Xeon).", "The learned potential PET-OMat, finite-difference Hessian to precondition DFT's relaxation (2 atoms): 16 s on 4 vCPUs (AMD EPYC).", "VASP, optB86b-vdW relaxation (2 atoms, 6×6×6 k-mesh, 2 steps): 11 s on 16 vCPUs (AMD EPYC).", "VASP, optB86b-vdW single point with band energies (2 atoms, 7×7×7 k-mesh, bands at 85 k-points): 22 s on 16 vCPUs (AMD EPYC).", "Together these used 14 vCPU-minutes."]}}